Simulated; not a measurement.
{"formula": "Zr2PdN", "space_group": "Cmcm", "property": "electric field gradients and quadrupole couplings", "method": {"name": "r²SCAN", "program": "dft", "known_error": "In our tests on 74 crystals, 83 quadrupole couplings of various elements lay typically 10% from the measured ones, and within 25% four times in five, though small ones can be far off."}, "notes": ["The gradients are for atoms at rest. Vzz is the tensor's principal value of largest size. A coupling is the size of eQVzz/h, for the isotope's tabulated quadrupole moment Q (Stone, IAEA, INDC(NDS)-0833, 2021). A site's number counts its element's sites in the structure's order."], "caution": "Some of these results are doubtful; see the notes after them.", "values": {"sites": {"Zr1": {"Vzz_1e21_V_per_m2": 3.96, "asymmetry": 0.4, "isotope": "91Zr", "quadrupole_coupling_size_MHz": 16.8, "highest_NQR_line_MHz": 4.9}, "Zr2": {"Vzz_1e21_V_per_m2": 1.43, "asymmetry": 0.96, "isotope": "91Zr", "quadrupole_coupling_size_MHz": 6.08, "highest_NQR_line_MHz": 1.62}, "Pd": {"Vzz_1e21_V_per_m2": null}, "N": {"Vzz_1e21_V_per_m2": 0.47, "asymmetry": 0.29, "Vzz_axis": "along a", "isotope": "14N", "quadrupole_coupling_size_MHz": 0.231, "highest_NQR_line_MHz": 0.19}}}, "structure": {"cell": {"a": 3.238, "b": 16.731, "c": 4.567}, "sites": [["Zr", "4c", 0, 0.1001, 0.25], ["Zr", "4c", 0, 0.2897, 0.25], ["Pd", "4c", 0, 0.4552, 0.25], ["N", "4c", 0, 0.6961, 0.25]], "relaxed_in": "r²SCAN", "starting_structure": "a guess, made by putting other elements into a structure that a learned potential had relaxed, and scaling its cell"}, "ground_state": {"method": "r²SCAN", "program": "dft", "energy_above_hull_meV_per_atom": 46, "magnetic_order": "none"}, "notes_on_the_results": {"notes": ["In 10²¹ V/m², Vzz comes out as −3.37 (asymmetry 0.34) at Pd. That isn't given as a value, since it's what is left of large parts that cancel, on which our codes have disagreed.", "By Löwdin's projections, N's p orbital along the axis of Vzz holds 1.38 electrons, and the two across it 1.40 each on average. These counts move charge from anions to cations, so they compare only between sites with like neighbours, and to about 0.03 electron. In our tests an imbalance of under 0.2 electron followed the gradient poorly.", "At Zr1 and Zr2, a coarser mesh of k-points may change the gradient by up to a quarter, or by 0.04 × 10²¹ V/m² where it is small.", "Where the asymmetry is near 1, Vzz's sign and axis say little."]}, "run_times": {"this_property": ["r²SCAN single point with electric field gradients, 2 runs (8 atoms): 11 s (1,440 k-points) and 25 s (3,240 k-points) on 16 vCPUs (AMD EPYC).", "r²SCAN single point (8 atoms, 825 k-points): 25 s on 4 vCPUs (AMD EPYC).", "Together these used 11 vCPU-minutes."]}}